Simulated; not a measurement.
{"formula": "Ni5GaB", "space_group": "P4/mmm", "property": "relaxed structure and formation energy", "method": {"name": "r²SCAN", "program": "dft", "known_error": "On magnetic metals in our tests, it missed measured formation enthalpies by 0.08 eV per atom and volumes by 2% on average. Its competing phases and elements may have used any of our builds. Put on one zero, their energies agreed within 0.13 meV per atom in nine of ten, but about one magnetic run in fifty ended in another state."}, "notes": ["A learned potential took the relaxation's first steps, and DFT finished it. No distortion of lower symmetry was looked for, except any that an order of spins or orbitals brings, so the crystal may be unstable against one.", "The hull is built from a list of measured and predicted phases of these elements, in the same method. Most of those were relaxed by a learned potential and then loosely by DFT, which in a few left the potential's cell as it was.", "In our tests the cohesive energies of 22 transition metals missed by 0.4 eV per atom on average, and a compound carries its elements' errors in proportion.", "The states at the Fermi level are averaged over about 0.1 eV.", "A label such as Ni1 counts that element's sites, in the structure's order.", "Our list of phases has no other structure of this formula, so none was compared."], "caution": "Some of these results are doubtful; see the notes after them.", "structure": {"cell": {"a": 3.463, "c": 6.028}, "sites": [["Ni", "1a", 0, 0, 0], ["Ni", "4i", 0, 0.5, 0.3046], ["Ga", "1c", 0.5, 0.5, 0], ["B", "1b", 0, 0, 0.5]], "relaxed_in": "r²SCAN", "before_relaxation": {"source": "a calculated one from the Alexandria database", "space_group": "P4/mmm", "cell": {"a": 3.496, "c": 6.108}, "sites": [["Ni", "1a", 0, 0, 0], ["Ni", "4i", 0, 0.5, 0.3057], ["Ga", "1c", 0.5, 0.5, 0], ["B", "1b", 0, 0, 0.5]]}}, "values": {"formation_energy_eV_per_atom": -0.232, "energy_above_hull_meV_per_atom": 69, "cohesive_energy_eV_per_atom": 4.85, "band_gap_eV": 0.0, "states_at_fermi_level_per_eV_per_atom": 0.67, "unenhanced_sommerfeld_coefficient_mJ_per_K2_per_mol_of_atoms": 1.57, "density_g_per_cm3": 8.59, "volume_Å3_per_atom": 10.33, "magnetic_order": "ferromagnetic", "kind_of_order_is_decided_in_this_method": true, "net_moment_μB_per_formula_unit": 1.24, "dimensions_of_bonding": 3, "is_polar": false, "nearest_neighbours_Å": {"Ni–B": 2.09, "Ni–Ga": 2.45}, "neighbours": {"Ni1": "4 Ga at 2.45 Å and 8 Ni at 2.52 Å [cuboctahedron]", "Ni2": "2 B at 2.09 Å (112° apart), 7 Ni (1 at 2.36, 4 at 2.45 and 2 at 2.52 Å) and 2 Ga at 2.52 Å", "Ga": "12 Ni (4 at 2.45 and 8 at 2.52 Å) [cuboctahedron]", "B": "8 Ni at 2.09 Å [BNi₈ cube]"}, "shortest_distances_of_other_pairs_Å": {"Ga–Ga": 3.46}, "lowest_mixture_of_other_formulas": [{"formula": "Ni20Ga3B6", "space_group": "Fm-3m", "share_of_atoms": 0.518, "formation_energy_eV_per_atom": -0.319, "structure_is_from": "the Materials Project"}, {"formula": "Ni3Ga", "space_group": "Pm-3m", "share_of_atoms": 0.309, "formation_energy_eV_per_atom": -0.278, "structure_is_from": "the Materials Project"}, {"formula": "Ni21Ga2B6", "space_group": "Fm-3m", "share_of_atoms": 0.173, "formation_energy_eV_per_atom": -0.289, "structure_is_from": "the Materials Project"}], "energy_above_that_mixture_meV_per_atom": 69}, "notes_on_the_results": {"notes": ["The formation energy is relative to ferromagnetic fcc Ni, α-Ga and α-rhombohedral B.", "DFT often gives a metal weak moments that the real one lacks, so this one's may not be real."]}, "run_times": {"relaxation_and_ground_state": ["The learned potential PET-OMat, first guess at the structure, which DFT may not use (7 atoms): 9 s on 4 vCPUs (AMD EPYC).", "r²SCAN single point, 14 runs: from 6 s (7 atoms, 392 k-points, light settings) to 24 s (14 atoms, 200 k-points, spin-polarised, light settings) on 4 vCPUs (AMD EPYC), summing to 3.3 min.", "r²SCAN single point, 2 runs (14 atoms, 200 k-points, spin-polarised, light settings): 5 to 9 s each on 16 vCPUs (AMD EPYC).", "r²SCAN relaxation, 3 runs (7 atoms): from 8 s (486 k-points, spin-polarised, 5 steps) to 10 s (1,152 k-points, 7 steps) on 16 vCPUs (AMD EPYC), summing to 28 s.", "r²SCAN single point with band energies (7 atoms, 1,152 k-points, bands at 269 k-points, spin-polarised): 11 s on 16 vCPUs (AMD EPYC).", "Together these used 28 vCPU-minutes."]}}